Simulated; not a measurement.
{"material": "amorphous Si₅₆Ge₂₆P₁₀B₈ oxide", "family": "silicate glasses and oxynitrides", "design": {"base": "Si", "second": "B", "second_percent": 8, "third": "P", "third_percent": 10, "fourth": "Ge", "fourth_percent": 26, "nitrogen": 0}, "nominal_atomic_percent": {"B": 2.66, "Ge": 8.64, "O": 66.78, "P": 3.32, "Si": 18.6}, "method": "One cell of this glass, which learned potentials quenched from the melt and DFT then relaxed. One cell's values scatter about the glass's. Springs kept the hot anions from pairing. So fast a quench leaves more disorder than a real glass has, and the composition may really crystallise or unmix. VASP then calculated the cells in r²SCAN+rVV10 at one k-point, without spin. A cell counts as relaxed if no force is over 0.15 eV/Å. A learned potential proposes how the ions follow a strain or a field, and directions in which it slides are pinned. That can leave one cell's modulus a fifth too high. The moduli are Voigt's averages, an upper bound. Neighbours are counted within 1.32 times the cation's usual distance to its three nearest anions, and their means are over the cations. The mean bond length averages each kind of bond's median. The formation energy is from the elements' crystals and molecules, whose runs had their own cutoff and k-meshes, with no correction. The electrons' responses are plain r²SCAN's. The spectrum is of independent electrons on a finer mesh, with the empty bands raised by HSE06's shift. Tauc's line is fitted where α is 30,000 to 200,000 per cm, and no gap is given where it ends well below the cells' lowest transitions. The index is at 633 nm, from ε∞ in a finite field, with that spectrum's dispersion.", "check_against_measurements": {"summary": "Against measurements on dense films and bulk glasses of oxides and oxynitrides, this method's mean error, and its root-mean-square error in a change, were: density 1% low and 5% (45 cases); Young's modulus 18% low and 21% (29 cases); index 1% high and 3% (34 cases); dielectric constant κ 3% low and 37% (76 cases); Tauc gap 13% low and 23% (31 cases, and 1 with no value). Over amorphous materials of all sorts, they were 1% high and 2% for 50 bond lengths, and 1% high and 13% for 53 coordination numbers. No formation energy or thermal conductivity was compared.", "properties": {"density": {"bar": "met", "least_change_taken_as_resolved": "12%"}, "Young's modulus": {"bar": "missed, with an error in a change of 21% (23% among films), against a bar of 11% and 64% for predicting no change", "least_change_taken_as_resolved": "26%"}, "refractive index": {"bar": "missed, with an error in a change of 4.1% among films, against a bar of 3.5% and 19% for predicting no change", "least_change_taken_as_resolved": "7%"}, "dielectric constant κ": {"bar": "missed, with an error in a change of 37% (45% among films), against a bar of 15% and 90% for predicting no change", "least_change_taken_as_resolved": "57%"}, "Tauc gap": {"bar": "missed, with an error in a change of 23%, against a bar of 9% and 39% for predicting no change", "least_change_taken_as_resolved": "26%"}, "mean bond length": {"bar": "missed, with an error in a change of 2.7% among films, against a bar of 2% and 22% for predicting no change", "least_change_taken_as_resolved": "4%"}, "mean coordination number": {"bar": "missed, with an error in a change of 13% (15% among films), against a bar of 10% and 69% for predicting no change", "least_change_taken_as_resolved": "17%"}}}, "atoms_in_the_cell": {"B": 3, "Ge": 9, "O": 68, "P": 3, "Si": 19}, "density_g_per_cm3": 2.699, "youngs_modulus_gpa": 58.126, "mean_coordination": 3.912, "mean_bond_length_angstrom": 1.633, "formation_energy_ev_per_atom": -2.52, "static_dielectric_constant": 4.985, "refractive_index": 1.525, "tauc_gap_ev": 6.502, "bulk_modulus_gpa": 33.848, "shear_modulus_gpa": 23.944, "electronic_dielectric_constant": 2.297, "hse06_gap_between_levels_at_gamma_ev": 5.657, "failures": [], "structure_from_the_learned_potential": {"cubic_cell_side_angstrom": 11.412, "positions_angstrom": {"B": [[9.82, 10.459, 9.828], [9.263, 7.55, 2.118], [5.507, 9.792, 5.325]], "Ge": [[7.919, 0.404, 3.133], [0.541, 8.268, 1.966], [1.355, 11.2, 2.165], [2.921, 5.298, 6.576], [0.869, 3.305, 2.971], [3.112, 0.817, 7.842], [8.915, 7.965, 11.008], [9.933, 7.334, 6.229], [7.38, 3.158, 7.705]], "O": [[1.706, 9.546, 1.905], [8.812, 7.104, 7.533], [5.927, 4.164, 0.717], [5.477, 3.459, 9.805], [3.477, 4.898, 0.078], [8.974, 1.03, 1.938], [5.1, 8.907, 9.557], [3.565, 7.502, 3.632], [7.999, 1.823, 8.581], [4.925, 6.423, 1.636], [3.991, 11.018, 10.676], [10.314, 11.068, 4.664], [4.633, 1.849, 0.484], [6.039, 6.579, 3.917], [6.398, 3.98, 4.43], [2.241, 0.777, 1.035], [5.593, 8.789, 2.543], [9.502, 8.686, 5.143], [2.04, 5.745, 5.011], [8.783, 10.62, 6.691], [5.129, 10.605, 4.36], [3.582, 2.177, 8.783], [3.829, 4.764, 8.093], [0.837, 5.185, 11.379], [11.128, 11.391, 1.495], [11.07, 2.009, 2.849], [7.129, 5.761, 6.046], [10.48, 2.227, 0.337], [9.954, 9.28, 10.527], [1.747, 3.361, 1.493], [9.969, 5.853, 5.319], [1.45, 9.083, 8.454], [5.465, 6.418, 10.582], [0.402, 1.668, 5.73], [2.94, 1.365, 6.18], [10.232, 8.529, 2.148], [2.492, 6.823, 7.389], [0.889, 7.468, 3.47], [11.263, 4.683, 3.285], [9.285, 6.397, 2.848], [4.256, 10.923, 8.023], [0.627, 6.734, 9.266], [10.703, 10.707, 8.82], [7.504, 8.084, 10.051], [2.054, 2.9, 4.162], [1.615, 0.321, 8.559], [0.646, 10.546, 6.45], [6.36, 11.301, 9.542], [2.285, 5.708, 2.271], [0.813, 7.677, 0.359], [7.865, 4.72, 8.308], [6.594, 11.265, 2.208], [8.869, 11.369, 10.209], [0.072, 7.664, 6.827], [4.457, 5.277, 5.632], [5.886, 8.998, 6.166], [7.131, 1.879, 11.072], [8.17, 3.067, 6.078], [4.156, 10.958, 1.903], [1.38, 11.394, 3.916], [6.235, 6.874, 8.194], [9.968, 6.558, 10.88], [8.074, 10.445, 4.214], [5.692, 3.02, 7.302], [8.252, 7.752, 1.221], [8.837, 3.967, 3.853], [1.896, 3.791, 6.662], [7.477, 1.836, 4.065]], "P": [[7.724, 3.24, 4.628], [10.446, 1.393, 1.524], [9.168, 10.207, 5.351]], "Si": [[0.715, 10.48, 8.091], [2.228, 6.557, 3.669], [6.028, 7.585, 9.626], [1.199, 7.541, 7.991], [2.099, 4.836, 0.915], [4.978, 5.465, 0.366], [5.361, 10.356, 2.742], [4.947, 10.515, 9.445], [0.185, 6.541, 10.793], [1.831, 2.496, 5.728], [5.01, 7.33, 2.931], [5.901, 5.469, 5.062], [7.602, 0.881, 9.854], [0.389, 0.126, 5.204], [4.565, 3.416, 8.46], [5.795, 2.793, 11.25], [7.504, 6.139, 7.561], [3.787, 0.475, 0.61], [9.886, 5.283, 3.828]]}}, "structure_relaxed_by_dft": {"cubic_cell_side_angstrom": 11.389, "positions_angstrom": {"B": [[9.798, 10.435, 9.821], [9.227, 7.539, 2.118], [5.482, 9.79, 5.329]], "Ge": [[7.929, 0.385, 3.117], [0.531, 8.247, 1.955], [1.358, 11.167, 2.161], [2.918, 5.29, 6.565], [0.876, 3.288, 2.957], [3.103, 0.825, 7.837], [8.885, 7.951, 10.993], [9.925, 7.314, 6.206], [7.374, 3.155, 7.697]], "O": [[1.716, 9.513, 1.897], [8.796, 7.097, 7.506], [5.917, 4.174, 0.734], [5.489, 3.462, 9.787], [3.47, 4.901, 0.067], [8.962, 1.029, 1.912], [5.085, 8.892, 9.542], [3.55, 7.484, 3.639], [7.988, 1.816, 8.573], [4.894, 6.451, 1.616], [3.976, 11.003, 10.659], [10.272, 11.056, 4.66], [4.619, 1.863, 0.481], [6.028, 6.549, 3.897], [6.395, 3.943, 4.416], [2.22, 0.783, 1.023], [5.574, 8.792, 2.572], [9.512, 8.655, 5.101], [2.026, 5.728, 5.004], [8.75, 10.539, 6.675], [5.105, 10.62, 4.376], [3.588, 2.174, 8.787], [3.827, 4.765, 8.082], [0.822, 5.165, 11.35], [11.1, 11.34, 1.497], [11.062, 1.984, 2.834], [7.118, 5.73, 6.026], [10.495, 2.2, 0.321], [9.938, 9.255, 10.519], [1.766, 3.347, 1.483], [9.969, 5.826, 5.309], [1.458, 9.077, 8.449], [5.466, 6.404, 10.549], [0.392, 1.674, 5.712], [2.934, 1.363, 6.172], [10.199, 8.52, 2.131], [2.499, 6.826, 7.367], [0.865, 7.455, 3.47], [11.248, 4.672, 3.255], [9.262, 6.382, 2.84], [4.245, 10.903, 8.006], [0.622, 6.72, 9.238], [10.67, 10.678, 8.801], [7.495, 8.072, 10.006], [2.063, 2.89, 4.15], [1.602, 0.338, 8.552], [0.643, 10.529, 6.441], [6.344, 11.286, 9.533], [2.264, 5.708, 2.257], [0.805, 7.658, 0.348], [7.851, 4.72, 8.302], [6.577, 11.252, 2.208], [8.847, 11.341, 10.212], [0.076, 7.673, 6.816], [4.445, 5.234, 5.605], [5.867, 8.973, 6.145], [7.126, 1.882, 11.072], [8.17, 3.067, 6.073], [4.132, 10.958, 1.916], [1.376, 11.36, 3.913], [6.213, 6.864, 8.158], [9.932, 6.539, 10.862], [8.055, 10.389, 4.19], [5.684, 3.013, 7.288], [8.207, 7.747, 1.223], [8.828, 3.949, 3.846], [1.889, 3.786, 6.658], [7.511, 1.81, 4.073]], "P": [[7.726, 3.218, 4.622], [10.437, 1.372, 1.508], [9.142, 10.161, 5.328]], "Si": [[0.708, 10.467, 8.083], [2.208, 6.545, 3.665], [6.015, 7.572, 9.592], [1.207, 7.539, 7.976], [2.091, 4.826, 0.903], [4.968, 5.47, 0.366], [5.339, 10.361, 2.757], [4.934, 10.499, 9.431], [0.172, 6.521, 10.761], [1.826, 2.497, 5.718], [4.994, 7.324, 2.933], [5.889, 5.433, 5.04], [7.59, 0.884, 9.853], [0.377, 0.129, 5.195], [4.564, 3.417, 8.451], [5.793, 2.803, 11.24], [7.49, 6.13, 7.538], [3.771, 0.491, 0.611], [9.87, 5.265, 3.812]]}}, "run_times": ["melt and quench on the learned potential PET-MAD-S 1.6 (with VASP's single points, to correct its pressure), 6 runs (99 to 103 atoms): 7,403 to 12,701 s each on 4 vCPUs (AMD EPYC).", "r²SCAN+rVV10 relaxation in VASP, 6 runs (99 to 103 atoms): 540 to 3,228 s each on 16 vCPUs (AMD EPYC, Intel Xeon).", "r²SCAN response to a field in VASP, 4 runs (99 to 103 atoms): 1,166 to 1,750 s each on 16 vCPUs (AMD EPYC, Intel Xeon).", "r²SCAN+rVV10 force constants in VASP, 4 runs (99 to 103 atoms): 924 to 1,581 s each on 16 vCPUs (AMD EPYC, Intel Xeon).", "r²SCAN+rVV10 elastic constants in VASP, 6 runs (99 to 103 atoms): 1,704 to 3,082 s each on 16 vCPUs (AMD EPYC, Intel Xeon).", "HSE06 levels in VASP, 4 runs (99 to 103 atoms): 189 to 218 s each on 16 vCPUs (AMD EPYC, Intel Xeon).", "r²SCAN optical spectrum in VASP, 4 runs (99 to 103 atoms): 627 to 1,058 s each on 16 vCPUs (AMD EPYC).", "r²SCAN response to a field in VASP (again, by damped steps, as the Born charges had missed their sum rule), 2 runs (99 to 103 atoms): 2,619 to 3,050 s each on 16 vCPUs (AMD EPYC)."]}